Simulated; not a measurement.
{"formula": "CrMnRuGe", "space_group": "I-4m2", "property": "relaxed structure and formation energy", "method": {"name": "r²SCAN", "program": "dft", "known_error": "On magnetic metals in our tests, it missed measured formation enthalpies by 0.08 eV per atom and volumes by 2% on average. Its competing phases and elements may have used any of our builds. Put on one zero, their energies agreed within 0.13 meV per atom in nine of ten, but about one magnetic run in fifty ended in another state."}, "notes": ["A learned potential took the relaxation's first steps, and DFT finished it. No distortion of lower symmetry was looked for, except any that an order of spins or orbitals brings, so the crystal may be unstable against one.", "The hull is built from a list of measured and predicted phases of these elements, in the same method. Most of those were relaxed by a learned potential and then loosely by DFT, which in a few left the potential's cell as it was.", "In our tests the cohesive energies of 22 transition metals missed by 0.4 eV per atom on average, and a compound carries its elements' errors in proportion.", "The states at the Fermi level are averaged over about 0.1 eV.", "Our list of phases has no other structure of this formula, so none was compared.", "r²SCAN puts the magnetic metals Cr, Fe and Co too low in energy beside many of their compounds, so one that has been made can seem unstable, most of all where that element is among its competing phases. In our tests, the formation energies of CoSb, Co₂P, Zr₂Co, HfCo₂, FeGe, FeSi and Cr₃Si lay about 0.1 to 0.2 eV per atom above measured ones, but those of Pt's alloys with Cr or Fe (CrPt₃, FePt, FePt₃ and Fe₃Pt) lay about as far below.", "r²SCAN can give a metal moments that are too large, or that the real one lacks, and can choose the wrong order."], "values": {"formation_energy_eV_per_atom": -0.185, "energy_above_hull_meV_per_atom": 40, "cohesive_energy_eV_per_atom": 4.41, "band_gap_eV": 0.0, "states_at_fermi_level_per_eV_per_atom": 0.39, "unenhanced_sommerfeld_coefficient_mJ_per_K2_per_mol_of_atoms": 0.91, "density_g_per_cm3": 8.51, "volume_Å3_per_atom": 13.69, "magnetic_order": "ferrimagnetic", "kind_of_order_is_decided_in_this_method": true, "net_moment_μB_per_formula_unit": 0.79, "dimensions_of_bonding": 3, "is_polar": false, "nearest_neighbours_Å": {"Cr–Ge": 2.66, "Mn–Ru": 2.66}, "neighbours": {"Cr": "4 Ge at 2.66 Å, 4 Mn at 2.70 Å and 4 Ru at 2.70 Å [cuboctahedron]", "Mn": "4 Ru at 2.66 Å, 4 Cr at 2.70 Å and 4 Ge at 2.70 Å [cuboctahedron]", "Ru": "4 Mn at 2.66 Å, 4 Cr at 2.70 Å and 4 Ge at 2.70 Å [cuboctahedron]", "Ge": "4 Cr at 2.66 Å, 4 Mn at 2.70 Å and 4 Ru at 2.70 Å [cuboctahedron]"}, "shortest_distances_of_other_pairs_Å": {"Cr–Cr": 3.77, "Mn–Mn": 3.77, "Ru–Ru": 3.77, "Ge–Ge": 3.77}, "lowest_mixture_of_other_formulas": [{"formula": "Ru2MnGe", "space_group": "Fm-3m", "share_of_atoms": 0.423, "formation_energy_eV_per_atom": -0.352, "structure_is_from": "the Materials Project"}, {"formula": "Cr", "share_of_atoms": 0.25}, {"formula": "Mn5Ge3", "space_group": "P6_3/mcm", "share_of_atoms": 0.231, "formation_energy_eV_per_atom": -0.193, "structure_is_from": "the Materials Project"}, {"formula": "Ru2Ge3", "space_group": "Pbcn", "share_of_atoms": 0.096, "formation_energy_eV_per_atom": -0.326, "structure_is_from": "the Materials Project"}], "energy_above_that_mixture_meV_per_atom": 40}, "structure": {"cell": {"a": 3.767, "c": 7.716}, "sites": [["Cr", "2a", 0, 0, 0], ["Mn", "2c", 0, 0.5, 0.25], ["Ru", "2d", 0, 0.5, 0.75], ["Ge", "2b", 0, 0, 0.5]], "relaxed_in": "r²SCAN", "before_relaxation": {"source": "a calculated one from the Open Quantum Materials Database", "space_group": "F-43m", "cell": {"a": 5.902}, "sites": [["Cr", "4a", 0, 0, 0], ["Mn", "4c", 0.25, 0.25, 0.25], ["Ru", "4d", 0.75, 0.75, 0.75], ["Ge", "4b", 0.5, 0.5, 0.5]]}}, "notes_on_the_results": {"notes": ["The crystal's relaxation began in space group F-43m with 4 atoms in the primitive cell, and didn't keep that symmetry.", "The formation energy is relative to antiferromagnetic bcc Cr, antiferromagnetic δ-Mn (lower in r²SCAN than its usual form), hcp Ru and diamond Ge."]}, "run_times": {"relaxation_and_ground_state": ["The learned potential PET-OMat, first guess at the structure, which DFT may not use (4 atoms): 8 s on 4 vCPUs (Intel Xeon).", "r²SCAN single point, 25 runs: from 6 s (4 atoms, 9×9×9 k-mesh, light settings) to 84 s (16 atoms, 216 k-points, spin-polarised, light settings) on 4 vCPUs (Intel Xeon), summing to 12 min.", "r²SCAN single point, 3 runs (spin-polarised): from 10 s to 46 s (both of those: 16 atoms, 216 k-points, light settings) on 16 vCPUs, summing to 83 s.", "r²SCAN relaxation, 5 runs (4 atoms, 9×9×9 k-mesh, spin-polarised): from 15 s (4 steps) to 34 s (10 steps) on 4 vCPUs (Intel Xeon), summing to 2.0 min.", "r²SCAN relaxation, 11 runs (spin-polarised): from 7 s (8 atoms, 392 k-points, 7 steps) to 3.0 min (16 atoms, 210 k-points, 15 steps) on 16 vCPUs, summing to 8.5 min.", "r²SCAN single point, 2 runs (4 atoms, spin-polarised, light settings): 21 s (9×9×9 k-mesh) and 38 s (864 k-points) on 4 vCPUs (Intel Xeon).", "r²SCAN relaxation (4 atoms, 16×16×16 k-mesh, spin-polarised, 6 steps): 2.0 min on 16 vCPUs (Intel Xeon).", "r²SCAN single point, 4 runs (spin-polarised): from 11 s (4 atoms, 5×5×5 k-mesh) to 2.6 min (8 atoms, 800 k-points) on 4 vCPUs (Intel Xeon), summing to 5.7 min.", "r²SCAN relaxation, 4 runs (spin-polarised): from 25 s (4 atoms, 9×9×9 k-mesh, 5 steps) to 4.0 min (8 atoms, 392 k-points, 6 steps) on 4 vCPUs (Intel Xeon), summing to 9.8 min.", "r²SCAN single point with band energies (4 atoms, 3,888 k-points, bands at 605 k-points, spin-polarised): 2.8 min on 4 vCPUs (Intel Xeon).", "Together these used 5.4 vCPU-hours."]}}